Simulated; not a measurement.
{"formula": "CePuCl6", "space_group": "P-6", "property": "magnetic ground state among collinear orders", "method": {"name": "r²SCAN+U (U = 1 eV on Ce)", "program": "dft", "known_error": "On oxides and halides of Ce and uranium we have tested it on only two measured magnets, which are too few to give its error."}, "notes": ["The moments are spins alone, and a site's is that within a sphere whose radius is about 0.4 of its atom's shortest bond.", "The values with spin–orbit coupling rest on a further run, with no atom moved and the spins started along c. All the others leave it out. A small change in Ce's spin doesn't show that the coupling matters little.", "A partly filled 5f shell has several states in r²SCAN, and a calculation can end in one that is up to 0.1 eV per atom above the lowest, with another gap and another ranking of the magnetic orders.", "The moments on plutonium are the spins alone, without the orbital moment, which opposes the spin and is usually as large or larger. The real moments on plutonium, and their order, may be quite different, or they may vanish. With five 5f electrons plutonium's real moment is about 1 μB at most, and with six it is zero, so a larger spin here doesn't mean a larger real moment.", "r²SCAN puts the filled 5f levels of plutonium too high and the empty ones too low, so the real gap may be much wider than r²SCAN's, as it was by 1.5 to 2 eV in our tests of three dioxides.", "With spin–orbit coupling a gap in r²SCAN+U is usually too narrow, so it needn't be nearer the real one than the gap without."], "caution": "Some of these results are doubtful; see the notes after them.", "structure": {"cell": {"a": 7.469, "c": 4.299}, "sites": [["Ce", "1a", 0, 0, 0], ["Pu", "1d", "1/3", "2/3", 0.5], ["Cl", "3j", 0.0579, 0.4221, 0], ["Cl", "3k", 0.2784, 0.2502, 0.5]], "relaxed_in": "r²SCAN+U (U = 1 eV on Ce)", "starting_structure": "a calculated one from the Open Quantum Materials Database"}, "values": {"magnetic_order": "ferromagnetic", "kind_of_order_is_decided_in_this_method": false, "net_moment_μB_per_formula_unit": 6.0, "magnetisation_T": 0.34, "site_moments_μB": {"Ce": 0.99, "Pu": 4.79}, "with_spin_orbit": {"sizes_of_spin_moments_μB": {"Ce": 0.98, "Pu": 4.63}, "net_spin_moment_μB_per_formula_unit": 5.84}, "without_it_on_the_same_k_points": {"sizes_of_spin_moments_μB": {"Ce": 0.99, "Pu": 4.79}, "net_spin_moment_μB_per_formula_unit": 6.0}, "list_of_orders": [{"order": "spins opposed in none of the Pu–Pu pairs at 4.30 Å, half at 7.46 Å and 1/3 of the Ce–Pu pairs at 4.82 Å", "energy_meV_per_magnetic_atom": -62}, {"order": "spins opposed in none of the Pu–Pu pairs at 4.30 Å, all at 7.46 Å and 1/3 of the Ce–Pu pairs at 4.82 Å", "energy_meV_per_magnetic_atom": -61}, {"order": "spins opposed in none of the Pu–Pu pairs at 4.30 Å, half at 7.46 Å and 2/3 of the Ce–Pu pairs at 4.82 Å", "energy_meV_per_magnetic_atom": -61}, {"order": "Ce opposed to Pu (spins opposed in none of the Pu–Pu pairs at 4.30 Å, none at 7.46 Å and all of the Ce–Pu pairs at 4.82 Å)", "energy_meV_per_magnetic_atom": -61}, {"order": "spins opposed in all of the Pu–Pu pairs at 4.30 Å, all at 7.46 Å and half of the Ce–Pu pairs at 4.82 Å", "energy_meV_per_magnetic_atom": -60}, {"order": "parallel spins", "energy_meV_per_magnetic_atom": 0}]}, "ground_state": {"method": "r²SCAN+U", "program": "dft", "energy_above_hull_meV_per_atom": 1}, "notes_on_the_results": {"notes": ["By their coarse meshes of k-points, the list's energies can be several meV off.", "The magnetic order is undecided, since the lowest states are too close to rank with confidence. One of them has opposed spins and no net moment, and the values are for another.", "This is the lowest state found from 12 collinear starts. The list's distances and energies, per Ce or Pu atom, are from rougher runs with fewer k-points, on the structure relaxed from parallel spins. With the two compared states relaxed and with the full k-points, the best other state lies 0.4 meV per Ce or Pu atom higher. The list leaves out further states, from −61 up.", "The rougher runs and the final ones disagree by far more than their k-points explain, so they probably reached different fillings of the orbitals. So the differences from parallel spins in the list aren't couplings of the spins, and the order is in doubt.", "An order of the f orbitals strains the crystal by up to 0.4% and shifts atoms by up to 0.02 Å, which is averaged out in the structure that is given. Before that averaging, Pu has 9 Cl at 2.89 to 2.95 Å.", "The electrons with a U may settle in several states, and this is the lowest that a search found in this cell. The orbitals with a U have less symmetry than the starting structure, and the atoms were free to follow. The moment on Ce is the spin alone, without the orbital moment, which opposes the spin and is usually larger. A run that starts from free atoms' orbitals, with high parallel spins, ends instead in a metal. That lies 70 meV per atom above the lowest state that a search of the orbitals finds, with both on a starting guess that a learned potential had relaxed and DFT hadn't."]}}